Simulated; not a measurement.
{"formula": "Zr3Al", "space_group": "Pmmn", "property": "plasma frequency and Fermi velocity", "method": {"name": "r²SCAN", "program": "The DFT code and BoltzTraP2 26.3.1", "known_error": "In our tests on 28 metals, its plasma frequencies missed the measured ones by 13% in the median and were mostly too high, most of all in the magnets Fe and FeSn, at 1.7 and 2.6 times the measured."}, "notes": ["BoltzTraP2 interpolated the bands from 510 irreducible k-points. The sums over the Fermi surface are at 300 K, without spin–orbit coupling. The plasma frequency is Drude's, unscreened. All electrons are taken to have one mean free path λ, which isn't calculated. Correlations that make electrons heavier are left out."], "values": {"plasma_frequency_eV": 2.75, "rms_fermi_velocity_1e5_m_per_s": 2.87, "resistivity_times_mean_free_path_1e-16_ohm_m2": 19.8, "lowest_plasma_frequency_eV": 2.19, "highest_plasma_frequency_eV": 3.02, "resistivity_times_mean_free_path_along_best_axis_1e-16_ohm_m2": 17.0, "resistivity_times_mean_free_path_along_worst_axis_1e-16_ohm_m2": 28.4}, "structure": {"origin_choice": 2, "cell": {"a": 5.081, "b": 6.042, "c": 5.535}, "sites": [["Zr", "2a", 0.25, 0.25, 0.1344], ["Zr", "4e", 0.25, 0.001, 0.6609], ["Al", "2b", 0.25, 0.75, 0.17]], "relaxed_in": "r²SCAN", "starting_structure": "a calculated one from the Alexandria database"}, "ground_state": {"method": "r²SCAN", "program": "dft", "energy_above_hull_meV_per_atom": 39, "magnetic_order": "none"}, "notes_on_the_results": {"notes": ["The plasma frequency is 3.02 eV along a, 2.96 along b and 2.19 along c, with a root mean square of 2.75. On their own k-mesh, these sums have 0.75 states per eV and atom at the Fermi level.", "The resistivity times λ is 17.0 × 10⁻¹⁶ Ω m² along b, 17.5 along a and 28.4 along c, with a harmonic mean of 19.8.", "The remaining notes are on the crystal's structure and ground state.", "The crystal lies 39 meV per atom above another structure of this formula, one from the Materials Project in space group Pm-3m."]}, "run_times": {"this_property": ["r²SCAN single point with band energies (8 atoms, 256 k-points, bands at 84 k-points): 27 s on 4 vCPUs (Intel Xeon).", "r²SCAN single point with band energies, 4 runs (8 atoms, 256 k-points): from 11 s (bands at 510 k-points) to 17 s (bands at 220 k-points) on 16 vCPUs (Intel Xeon), summing to 59 s.", "BoltzTraP2, band interpolation and Boltzmann transport, 3 runs (8 atoms): from 3 s (6 bands, 84 irreducible k-points) to 4 s (8 bands, 510 irreducible k-points) on 4 vCPUs (AMD EPYC), summing to 10 s.", "Together these used 18 vCPU-minutes."]}}